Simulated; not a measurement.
{"formula": "Cd7ZnTe8", "space_group": "F-43m", "property": "point defect", "of": {"defect": "Te on Zn's site"}, "method": {"name": "r²SCAN+rVV10 supercell at one k-point, searched from several starting structures in PBEsol, corrected for its size, and set against HSE06's band edges", "program": "VASP 6.6.1, with our DFT code for the band edges and the permittivity, and pydefect 0.10.1 for the correction", "known_error": "This sort of defect wasn't checked systematically, but donors' levels deeper than 0.1 eV were 0.4 eV from measured ones on average, and anion vacancies' 0.6 eV; formation energies were 0.5 eV off for Schottky and Frenkel pairs, nearly all in halides, and a like calculation of neutral oxygen vacancies was 0.8 eV off."}, "notes": ["Charges from +4 to −2 were calculated, in a supercell of 64 atoms whose images lie 12.9 Å apart. There, at one mean-value k-point, away from Γ, VASP relaxed 27 defect structures with PBEsol, and then, with r²SCAN+rVV10, the best at each charge that the defect held. A relaxation stops, often at its first step in the second functional, once it is predicted to gain under 4 meV more in the first or 8 meV in the second, and that gain is counted. One that runs out of steps may have up to 50 meV left. The size correction (after Kumagai and Oba) uses a static permittivity of 10.5.", "The remaining notes are on the crystal's structure and ground state.", "Without spin–orbit coupling, a narrow gap in r²SCAN+rVV10 of a compound of Sb, Te, Hg or Tl can be too wide as well as too narrow.", "With spin–orbit coupling a gap in r²SCAN+rVV10 is usually too narrow, so it needn't be nearer the real one than the gap without."], "caution": "Some of these results are doubtful; see the notes after them.", "structure": {"cell": {"a": 12.924}, "sites": [["Cd", "4a", 0, 0, 0], ["Cd", "24g", 0.0015, 0.25, 0.25], ["Zn", "4b", 0.5, 0.5, 0.5], ["Te", "16e", 0.3804, 0.3804, 0.3804], ["Te", "16e", 0.8749, 0.8749, 0.8749]], "relaxed_in": "r²SCAN+rVV10", "starting_structure": "an ordered model of a disordered alloy, made by putting other elements into a structure from the Materials Project or the Crystallography Open Database and relaxing it with the learned potential PET-OMat"}, "values": {"host_band_gap_eV": 1.61, "stable_charges": [2, 1, 0, -1, -2], "transition_levels": [{"charges": "+2/+1", "above_valence_band_eV": 0.01, "below_conduction_band_eV": 1.59}, {"charges": "+1/0", "above_valence_band_eV": 0.44, "below_conduction_band_eV": 1.16}, {"charges": "0/-1", "above_valence_band_eV": 1.21, "below_conduction_band_eV": 0.4}, {"charges": "-1/-2", "above_valence_band_eV": 1.28, "below_conduction_band_eV": 0.33}], "formation_energy_with_fermi_level_at_valence_band_top_eV": {"+2": 0.81, "+1": 0.82, "0": 1.26, "-1": 2.47, "-2": 3.75}, "formation_energy_with_fermi_level_in_mid_gap_eV": 1.26, "growth_for_these_energies": {"favours_the_defect": "most", "chemical_potentials_from_elements_at_0_K_eV": {"Te": 0.0, "Zn": -1.07}, "in_equilibrium_with": ["the phases into which the crystal would decompose, in its place", "elemental Te", "solid CdTe from the Materials Project"]}, "opposite_growth": {"chemical_potentials_from_elements_at_0_K_eV": {"Te": -1.03, "Zn": -0.04}, "in_equilibrium_with": ["the phases into which the crystal would decompose, in its place", "elemental Cd", "solid ZnTe from the Materials Project"], "adds_to_formation_energy_eV": 2.07}, "unpaired_electrons": {"+2": 0, "+1": 1, "0": 0, "-1": 1, "-2": 0}, "capture_of_a_carrier": {"charge_before": 1, "captures": "electron", "zero_phonon_line_eV": 1.16, "relaxation_energy_eV": 0.33, "mean_phonon_energy_meV": 14, "huang_rhys_factor": 23.0, "classical_barrier_to_nonradiative_capture_eV": 0.53, "emission_peak_if_radiative_eV": 0.83, "emission_width_at_300_K_eV": 0.31}}, "ground_state": {"method": "r²SCAN+rVV10", "program": "our DFT code", "energy_above_hull_meV_per_atom": 7, "magnetic_order": "none"}, "notes_on_the_results": {"notes": ["Aligned by the mean electrostatic potential, HSE06's valence-band top lies 0.22 eV below r²SCAN+rVV10's, and its conduction-band bottom 0.20 eV above r²SCAN+rVV10's, whose gap is 1.18 eV with the supercell's settings. These values leave out spin–orbit coupling, which narrows the ground state's gap by 0.26 eV. Unless it is said below, a deep level stays put while those edges move, so its depth changes by that edge's shift.", "At a charge of +2, it has 4 Te at 2.89 to 2.99 Å, where Zn had 4 Te at 2.68 Å. At a charge of +1, with one unpaired electron and 82% of the atoms' spin on two Te, it has 4 Te at 2.96 to 3.42 Å, where Zn had 4 Te at 2.68 Å, and lies 0.7 Å off the site. At a charge of 0, it has 3 Te at 2.93 Å, where Zn had 4 Te at 2.68 Å, and lies 1.0 Å off the site. At a charge of −1, with one unpaired electron and 60% of the atoms' spin on one Te, it has 3 Te at 2.92 to 3.38 Å and 1 Cd at 3.32 Å, where Zn had 4 Te at 2.68 Å, and lies 1.4 Å off the site, and one Te atom has moved 1.1 Å away from the defect's site. At a charge of −2, it has 2 Te at 2.93 to 3.11 Å and 2 Cd at 2.94 Å, where Zn had 4 Te at 2.68 Å, and lies 1.8 Å off the site, and one Te atom has moved 1.6 Å away from the defect's site.", "These energies put the crystal 7 meV per atom above its competing phases of other formulas, which is within the functional's error, so it is taken as level with them, which narrows the chemical potentials' range or fixes them.", "At a charge of +1 the defect can capture an electron from the conduction-band bottom, which frees 1.16 eV. The atoms then move, by 5.1 amu^½ Å in mass-weighted distance, and give 0.33 eV to phonons, so the emission peaks at 0.83 eV. Of that relaxation, 0.05 eV is the correction for the cell's size, mostly for the ions' polarisation beyond it. The motion and its forces are only those within the cell. By the forces that set off that motion, the phonons' mean energy is 14 meV, and so the Huang–Rhys factor is 23. That makes the band 0.16 eV wide at half its height in the cold, and 0.31 eV at 300 K. The two states' parabolas cross 0.53 eV up, which is the classical barrier to capture without light. Any error in HSE06's gap passes into these energies. Stiff modes rule the phonons' mean energy, so the Huang–Rhys factor is a lower bound. In our tests in GaN, this method's emission peaks were 0.15 to 0.9 eV too low.", "That near the valence-band top, and at so high a charge, (+2/+1) may not lie in the gap at all, given the error of the correction for the cell's size.", "The level (+2/+1) lies inside r²SCAN's own valence band, and would leave the gap if it moved with that edge to HSE06's. The charge −1 is stable by only 0.03 eV, which is within this method's error, so it may not be stable at all. Only the nearest neighbours are listed, so longer bonds may be left out.", "The remaining notes are on the crystal's structure and ground state.", "The ground state's band edges weren't searched for again with spin–orbit coupling, so its gap with that may be too wide."]}, "run_times": {"this_property": ["Our DFT code, r²SCAN single point, 2 runs (16 atoms): 9 s (16 k-points) and 15 s (4×4×4 k-mesh) on 4 vCPUs (AMD EPYC).", "Our DFT code, r²SCAN single point with band energies, 3 runs (16 atoms): from 8 s (16 k-points, bands at 2 k-points) to 26 s (16 k-points, bands at 22 k-points) on 4 vCPUs (AMD EPYC), summing to 53 s.", "Our DFT code, HSE06 single point (16 atoms, 3×3×3 k-mesh): 67 s on 16 vCPUs (AMD EPYC).", "Our DFT code, r²SCAN DFPT Γ-point phonons, permittivity and Born charges with their ground state (16 atoms, 4×4×4 k-mesh, 4×4×4 k-mesh for the density and further k-points of its own for the field's response): 3.0 min on 16 vCPUs (AMD EPYC).", "pydefect, finite-size charge corrections, 26 runs: 2 to 3 s each on 4 vCPUs, summing to 62 s.", "Its runs, timed or not, include those on the perfect crystal, and any on an element, but not those behind its hull of competing phases."]}}